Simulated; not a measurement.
{"series": "The residual resistivity of PtAl2 (fluorite) with defects, about 6 for each 100 of all the crystal's sites", "what_changes": "the defect", "about": "These values are gathered from the members' own records, and the series may have further members that aren't given here. A pair of members is compared in the methods that have both. The methods disagree on it if two put it in opposite orders, each by more than any stated margin, and it's otherwise too close to tell if one is within that margin. Signs are counted likewise. A percentage is null where the mean size is within the margin. Agreement between methods doesn't show that they're right.", "quantities": [{"quantity": "the residual resistivity, in µΩ·cm", "methods_and_checks": ["The Kubo–Greenwood formula on plane-wave DFT in VASP, with our own extrapolation from an added scattering rate η to none, in three random supercells of about 200 sites, with their atoms at rest after relaxations by a learned potential and then PBEsol. The cells' scatter leaves a value unsure by several per cent or more, in all the methods alike, so close members' order is unsure. We didn't calculate whether a crystal would hold so much disorder. We compared about 680 of our results with about 3 defects for each 100 sites, in PBEsol, with the dilute limit by another method and program, which they needn't match exactly. In hosts with ample carriers, about 530 defects with no spin gave a median of 0.99 times that limit, with four fifths between 0.78 and 1.22 times, and all between 0.3 and 2.5. Another 70 weak scatterers, whose limit is under 5 µΩ·cm, gave 0.8 to 2.3 times, and 34 that were run with spin 0.2 to 1.9. In semimetals and other hosts with few carriers, 46 gave 0.1 to 3.3 times. That leaves out the cases that we call unresolved and ten whose guests lay in another place, and no larger amount was compared. The functionals share these errors, so their spread is no bound on them. This method narrowly passed its lab check on crystals. r²SCAN (or PBEsol, for three with moments) was off by a factor of 1.32 on average, where our limit for passing is 1.35, against the measured residual resistivities of 21 crystals with 2 to 26% of vacancies or solutes. It gave 0.6 to 1.3 times the measured value, but 3.5 times for one nitride whose perfect crystal is unstable. It put in the right order all ten pairs that differ only in amount, and whose measured values differ by over 20%. None had interstitials or exchanged atoms, and none was of NiAl, TiN, Ru, Mo, Rh or Ir."], "members": [{"member": "Al on sites of Pt", "note": "Spin–orbit coupling, which these values lack, raised the resistivity of a lone defect of their sort by 17% in our other runs.", "r²SCAN": 16.5, "PBEsol": 16.1, "LDA": 16.0}, {"member": "Pt on sites of Al", "note": "Spin–orbit coupling, which these values lack, raised the resistivity of a lone defect of their sort by 16% in our other runs.", "r²SCAN": 31.8, "PBEsol": 30.3, "LDA": 30.2}, {"member": "vacancies on sites of Al", "note": "In r²SCAN, PBEsol and LDA the cells differ so much that the value is over 15% unsure. Spin–orbit coupling, which these values lack, raised the resistivity of a lone defect of their sort by 18% in our other runs. In the relaxation up to 27% of a cell's atoms on sites moved by over 0.6 Å, so the lattice has partly rebuilt itself, and the name says only how it began. A cell changed its shape by 7%, which a film's surroundings might not allow.", "r²SCAN": 48.5, "PBEsol": 46.3, "LDA": 46.0}, {"member": "vacancies on sites of Pt", "note": "Spin–orbit coupling, which these values lack, raised the resistivity of a lone defect of their sort by 20% in our other runs.", "r²SCAN": 27.6, "PBEsol": 26.7, "LDA": 26.9}], "agreement": {"margin": 2.0, "all methods": {"on_each_member's_sign": {"agree": 4, "disagree": 0}, "on_each_pair's_order": {"agree": 6, "disagree": 0}}, "PBEsol against r²SCAN": {"on_each_member's_sign": {"agree": 4, "disagree": 0}, "on_each_pair's_order": {"agree": 6, "disagree": 0}, "mean_difference": -1.25, "mean_absolute_difference_as_percent_of_the_mean_size": 4.0, "mean_absolute_difference_in_changes_between_members_as_percent_of_their_mean_size": 6.0}, "LDA against r²SCAN": {"on_each_member's_sign": {"agree": 4, "disagree": 0}, "on_each_pair's_order": {"agree": 6, "disagree": 0}, "mean_difference": -1.33, "mean_absolute_difference_as_percent_of_the_mean_size": 4.3, "mean_absolute_difference_in_changes_between_members_as_percent_of_their_mean_size": 6.9}}}]}